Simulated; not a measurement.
{"formula": "Ti4SnSe8", "space_group": "R-3m", "property": "relaxed structure and formation energy", "method": {"name": "r²SCAN", "program": "dft", "known_error": "On compounds other than oxides and halides in our tests, it missed measured formation enthalpies by 0.06 eV per atom and volumes by 1.6% on average. Its competing phases and elements may have used any of our builds. Put on one zero, their energies agreed within 0.13 meV per atom in nine of ten, but about one magnetic run in fifty ended in another state."}, "notes": ["A learned potential took the relaxation's first steps, and DFT finished it. No distortion of lower symmetry was looked for, except any that an order of spins or orbitals brings, so the crystal may be unstable against one.", "The values with spin–orbit coupling rest on a further run, with no atom moved and the spins started along c. All the others leave it out.", "The hull is built from a list of measured and predicted phases of these elements, in the same method. Most of those were relaxed by a learned potential and then loosely by DFT, which in a few left the potential's cell as it was.", "In our tests the cohesive energies of 22 transition metals missed by 0.4 eV per atom on average, and a compound carries its elements' errors in proportion.", "The states at the Fermi level are averaged over about 0.1 eV.", "A label such as Ti1 counts that element's sites, in the structure's order.", "Our list of phases has no other structure of this formula, so none was compared.", "Without a U, r²SCAN can turn an insulating sulfide or selenide with moments into a metal, as r²SCAN did GaV₄S₈ in our tests, though most such metals had no gap in HSE06 either.", "r²SCAN can give a metal moments that are too large, or that the real one lacks, and can choose the wrong order."], "caution": "Some of these results are doubtful; see the notes after them.", "structure": {"cell": {"a": 7.232, "c": 21.107}, "sites": [["Ti", "3a", 0, 0, 0], ["Ti", "9e", 0.5, 0, 0], ["Sn", "3b", 0, 0, 0.5], ["Se", "6c", 0, 0, 0.2625], ["Se", "18h", 0.1655, 0.8345, 0.0724]], "relaxed_in": "r²SCAN", "before_relaxation": {"source": "a calculated one from the Alexandria database", "space_group": "R-3m", "cell": {"a": 7.165, "c": 21.632}, "sites": [["Ti", "3a", 0, 0, 0], ["Ti", "9e", 0.5, 0, 0], ["Sn", "3b", 0, 0, 0.5], ["Se", "6c", 0, 0, 0.2628], ["Se", "18h", 0.1654, 0.8346, 0.0722]]}}, "values": {"formation_energy_eV_per_atom": -1.169, "energy_above_hull_meV_per_atom": 29, "cohesive_energy_eV_per_atom": 4.42, "band_gap_eV": 0.0, "states_at_fermi_level_per_eV_per_atom": 0.49, "unenhanced_sommerfeld_coefficient_mJ_per_K2_per_mol_of_atoms": 1.16, "density_g_per_cm3": 4.91, "volume_Å3_per_atom": 24.51, "magnetic_order": "ferromagnetic", "kind_of_order_is_decided_in_this_method": false, "net_moment_μB_per_formula_unit": 1.97, "formation_energy_with_spin_orbit_eV_per_atom": -1.166, "band_gap_with_spin_orbit_eV": 0.0, "states_at_fermi_level_with_spin_orbit_per_eV_per_atom": 0.49, "dimensions_of_bonding": 3, "is_polar": false, "nearest_neighbours_Å": {"Ti–Se": 2.57, "Sn–Se": 2.89}, "neighbours": {"Ti1": "6 Se at 2.58 Å [TiSe₆ octahedron]", "Ti2": "6 Se (2 at 2.57 and 4 at 2.59 Å) [TiSe₆ octahedron]", "Sn": "6 Se at 2.89 Å [SnSe₆ octahedron, angles 78 to 102°]", "Se1": "3 Ti at 2.57 Å", "Se2": "3 Ti (1 at 2.58 and 2 at 2.59 Å) and 1 Sn at 2.89 Å"}, "shortest_distances_of_other_pairs_Å": {"Ti–Ti": 3.62}, "lowest_mixture_of_other_formulas": [{"formula": "TiSe2", "space_group": "P-3m1", "share_of_atoms": 0.923, "formation_energy_eV_per_atom": -1.297, "structure_is_from": "the Materials Project"}, {"formula": "Sn", "share_of_atoms": 0.077}], "energy_above_that_mixture_meV_per_atom": 29}, "notes_on_the_results": {"notes": ["Through its 6 Se, Ti1 shares edges with 6 Ti, and corners with 6 Sn. Through its 6 Se, Ti2 shares edges with 6 Ti and 2 Sn. Through its 6 Se, Sn shares edges with 6 Ti, and corners with 6 Ti.", "The formation energy is relative to ω-Ti (lower in r²SCAN than its usual form), grey Sn and trigonal Se.", "The relaxed crystal is itself among the listed phases, one from Alexandria.", "The magnetic order is undecided, since the lowest states are too close to rank with confidence."]}, "run_times": {"relaxation_and_ground_state": ["The learned potential PET-MAD, first guess at the structure, which DFT may not use (13 atoms): 22 s on 4 vCPUs (AMD EPYC).", "r²SCAN single point, 2 runs (13 atoms): 8 s (196 k-points, light settings) and 9 s (50 k-points, spin-polarised) on 4 vCPUs (AMD EPYC).", "r²SCAN single point, 11 runs (spin-polarised): from 10 s (13 atoms, 196 k-points, light settings) to 58 s (26 atoms, 100 k-points, light settings) on 16 vCPUs (AMD EPYC), summing to 4.4 min.", "r²SCAN relaxation (13 atoms, 128 k-points, spin-polarised, 5 steps): 19 s on 16 vCPUs (AMD EPYC).", "r²SCAN single point (13 atoms, 196 k-points, spin-polarised, light settings): 4.2 min on 16 vCPUs (AMD EPYC).", "r²SCAN single point with band energies, 2 runs (13 atoms, 400 k-points, spin-polarised): 25 s (bands at 13 k-points) and 32 s (bands at 90 k-points) on 16 vCPUs (AMD EPYC).", "r²SCAN single point with density of states (13 atoms, 4×4×4 k-mesh, 8×8×8 k-mesh for the density of states, spin-polarised): 18 s on 16 vCPUs (AMD EPYC).", "r²SCAN+SOC single point with density of states (13 atoms, 4×4×4 k-mesh, 8×8×8 k-mesh for the density of states): 44 s on 16 vCPUs (AMD EPYC).", "Together these used 2.9 vCPU-hours."]}}